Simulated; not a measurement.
{"formula": "InTi2I6", "space_group": "C2", "property": "magnetic ground state among collinear orders", "method": {"name": "r²SCAN+U+rVV10 (U = 1.4 eV on Ti)", "program": "dft", "known_error": "On oxides and halides with a U in our tests, it told rightly whether a magnet has a net moment or is an antiferromagnet in 158 of 184, missed measured ordered moments by 0.3 μB on average, and gave an order to 10 of 11 that really have none. Its competing phases and elements may have used any of our builds. Put on one zero, their energies agreed within 0.13 meV per atom in nine of ten, but about one magnetic run in fifty ended in another state."}, "notes": ["The moments are spins alone, and a site's is that within a sphere whose radius is about 0.4 of its atom's shortest bond.", "A label such as Ti1 counts that element's sites, in the structure's order.", "The values with spin–orbit coupling rest on a further run, with no atom moved and the spins started along c. All the others leave it out.", "The crystal's structure is within 0.1 Å of space group P312.", "In our tests on five chlorides and bromides, the gap in r²SCAN with a U was up to 1.5 eV too narrow.", "With a U, an order of the d orbitals can distort a crystal far more than it really does."], "caution": "Some of these results are doubtful; see the notes after them.", "values": {"magnetic_order": "ferromagnetic", "kind_of_order_is_decided_in_this_method": false, "net_moment_μB_per_formula_unit": 3.0, "magnetisation_T": 0.1, "site_moments_μB": {"Ti1": 1.67, "Ti2": 1.04}, "with_spin_orbit": {"sizes_of_spin_moments_μB": {"Ti": {"from": 1.04, "to": 1.67}}, "net_spin_moment_μB_per_formula_unit": 3.01}, "without_it_on_the_same_k_points": {"sizes_of_spin_moments_μB": {"Ti": {"from": 1.04, "to": 1.67}}, "net_spin_moment_μB_per_formula_unit": 3.0}, "list_of_orders": [{"order": "parallel spins", "energy_meV_per_magnetic_atom": 0}, {"order": "spins opposed in none of the Ti1–Ti2 pairs at 4.27 Å, none at 4.31 Å and all of the Ti1–Ti1 pairs at 7.26 Å", "energy_meV_per_magnetic_atom": 0.8}, {"order": "spins opposed in none of the Ti1–Ti2 pairs at 4.27 Å, all at 4.31 Å and all of the Ti1–Ti1 pairs at 7.26 Å", "energy_meV_per_magnetic_atom": 3.3}, {"order": "spins opposed in all of the Ti1–Ti2 pairs at 4.27 Å, none at 4.31 Å and all of the Ti1–Ti1 pairs at 7.26 Å", "energy_meV_per_magnetic_atom": 15.2}]}, "structure": {"cell": {"a": 7.403, "b": 12.861, "c": 7.264, "beta": 90.32}, "sites": [["In", "2a", 0, 0, 0], ["Ti", "2b", 0, 0.331, 0.5], ["Ti", "2b", 0, 0.6662, 0.5], ["I", "4c", 0.1298, 0.503, 0.7282], ["I", "4c", 0.1775, 0.8129, 0.7274], ["I", "4c", 0.1893, 0.181, 0.7293]], "relaxed_in": "r²SCAN+U+rVV10 (U = 1.4 eV on Ti)", "starting_structure": "a calculated one from the Alexandria database"}, "ground_state": {"method": "r²SCAN+U+rVV10", "program": "dft", "energy_above_hull_meV_per_atom": 54}, "notes_on_the_results": {"notes": ["By their coarse meshes of k-points, the list's energies can be several meV off.", "The crystal's relaxation began in space group P-31m with 9 atoms in the primitive cell, and didn't keep that symmetry.", "The magnetic order is undecided, since the lowest states are too close to rank with confidence. One of them has opposed spins and no net moment, and the values are for another.", "This is the lowest state found from 14 collinear starts. The list's distances and energies, per Ti, are from rougher runs with fewer k-points, on the structure relaxed from parallel spins. With the full k-points, and relaxed only where that promised a gain, the best other state lies 0.8 meV per Ti higher. The gap depends on the order: in r²SCAN+U+rVV10 and on the same k-points, another state, with opposed spins and no net moment, has a gap that is 0.08 eV wider. The list leaves out further states, from +3.6 up.", "The electrons with a U may settle in several states, and this is the lowest that a search found in this cell. The orbitals with a U have less symmetry than the starting structure, and the atoms were free to follow. A run that starts from free atoms' orbitals, with high parallel spins, ends instead in a metal. That lies 25 meV per atom above the lowest state that a search of the orbitals finds, with both on a starting guess that a learned potential had relaxed and DFT hadn't."]}}